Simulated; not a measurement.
{"formula": "Ca4SiP4", "space_group": "P4_2/nmc", "property": "refractive index and optical absorption", "method": {"name": "r²SCAN by independent particles, moved to HSE06's gap, without excitons, local fields, phonons or spin–orbit coupling", "program": "dft", "known_error": "In our tests on 54 crystals with direct gaps over 1.2 eV, it missed the refractive index measured below the gap by 3% on average, while Abbe numbers were about a quarter too high, and absorption near the edge was often only half the measured."}, "notes": ["The onsets share the error of HSE06's gap. In our tests on 150 semiconductors to which it gave 1 to 4 eV, HSE06 missed the measured gap by 0.3 eV on average, and was up to about 1 eV too narrow in ionic ones."], "caution": "Some of these results are doubtful; see the notes after them.", "values": {"refractive_index_at_long_wavelengths": 2.83, "electronic_permittivity": 8.02, "refractive_index_at_589_nm": 3.38, "refractive_index_at_589_nm_by_polarisation": {"across c": 3.44, "along c": 3.25}, "birefringence_at_long_wavelengths": 0.049, "birefringence_at_589_nm": 0.191, "abbe_number": null, "onset_of_direct_absorption_at_1_per_μm_eV": 1.81, "onset_above_band_gap_eV": 0.61, "onset_of_direct_absorption_at_10_per_μm_eV": 2.36, "direct_absorption_at_589_nm_per_μm": 4.4, "efficiency_of_an_ideal_solar_cell_0.5_μm_thick_by_direct_absorption_percent": 20.2}, "structure": {"origin_choice": 2, "cell": {"a": 8.256, "c": 6.116}, "sites": [["Ca", "8g", 0.25, 0.0196, 0.5696], ["Si", "2a", 0.75, 0.25, 0.75], ["P", "8g", 0.25, 0.5224, 0.0435]], "relaxed_in": "r²SCAN", "starting_structure": "a calculated one from the Alexandria database"}, "ground_state": {"method": "r²SCAN", "program": "dft", "energy_above_hull_meV_per_atom": 29, "magnetic_order": "none"}, "notes_on_the_results": {"notes": ["Every transition is moved up by 0.39 eV, which makes the least direct gap 1.20 eV, as in HSE06. That is also its band gap, to within 0.02 eV.", "The transition across r²SCAN's least direct gap, at Γ, is forbidden or nearly so: its Kane energy 2|p|²/m is under 0.01 eV. The first transition at that point whose mean Kane energy is 1 eV or more lies 1.16 eV higher.", "Direct absorption that is under 1 per μm, but can still matter in a thick piece, begins at the least direct gap of 1.20 eV.", "Some polarisation reaches 1 per μm at 1.78 eV, and at 1.93 eV all of them do, a spread of 0.15 eV. By axis, it is first reached at 1.78 eV across c and 1.93 eV along c.", "Up to 8 eV, the mean ε₂, smoothed by 0.1 eV, has peaks of 9.9 at 3.8 eV, 10 at 4.8 eV and 11 at 5.9 eV.", "Light of 589 nm lies above the direct gap, so the index there is the real part of a complex one, which we haven't tested and which can change fast with the wavelength. The mean index rises by 0.2048 from 656 to 486 nm, for an Abbe number of 11.6, which doesn't count, since the crystal absorbs at or near those wavelengths.", "Sunlight (AM1.5G) offers 40.3 mA/cm² above the band gap of 1.19 eV, of which a film 500 nm thick on a mirror, with no reflection at its front, absorbs 24.8. With only the radiative loss of a perfect absorber with that gap, a film's efficiency would be 20.2%.", "The remaining notes are on the crystal's structure and ground state.", "The crystal lies 29 meV per atom above another structure of this formula, one from the Materials Project in space group P-43n.", "At its size, the gap in r²SCAN is typically 20 to 40% too narrow, by our tests, and can be under half the real one."]}, "run_times": {"this_property": ["HSE06 single point with band energies (18 atoms, 54 k-points, bands at 6 k-points): 36 s on 16 vCPUs (AMD EPYC).", "r²SCAN single point with independent-particle optics, 2 runs (18 atoms, 72 k-points): 28 s (1 k-point for the optics, 67 empty bands) and 8.9 min (118 empty bands, k·p interpolation between the k-points) on 4 vCPUs (AMD EPYC).", "Together these used 47 vCPU-minutes."]}}